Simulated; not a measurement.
{"formula": "SrGa2B2O7", "space_group": "Cmcm", "property": "spin–orbit splittings at the band edges", "method": {"name": "r²SCAN with spin–orbit coupling", "program": "dft", "known_error": "In our tests on 11 semiconductors with no atom heavier than tellurium, r²SCAN's split-off energies were typically 5% under the measured ones (in Carrier and Wei, arXiv:cond-mat/0403409), while its gaps are usually too narrow, and its spin splittings have had only one test against measurement (Sakano et al., arXiv:1205.3005)."}, "notes": ["The bands, and so the gap, were made self-consistent with spin–orbit coupling, with no atom moved.", "The crystal has an inversion, which with time reversal keeps every level twofold, so no band's spins are split.", "Coordinates of k are in the reciprocal axes of the conventional cell.", "The remaining notes are on the crystal's structure and ground state.", "The gap in r²SCAN is typically 20 to 30% too narrow, by our tests."], "values": {"r²SCAN_gap_without_the_coupling_eV": 4.85, "r²SCAN_gap_with_the_coupling_eV": 4.85, "valence_top_at": "near k = (0.01, 0.7, 0)", "conduction_bottom_at": "Γ", "valence_spin_splitting_meV": 0, "valence_spin_splitting_coefficient_α_eV_Å": 0, "conduction_spin_splitting_meV": 0, "conduction_spin_splitting_coefficient_α_eV_Å": 0}, "structure": {"cell": {"a": 11.714, "b": 8.369, "c": 5.702}, "sites": [["Sr", "4c", 0, 0.1835, 0.25], ["Ga", "8g", 0.2092, 0.9158, 0.25], ["B", "8g", 0.1093, 0.5962, 0.25], ["O", "4c", 0, 0.6624, 0.25], ["O", "8e", 0.1298, 0, 0], ["O", "8g", 0.1303, 0.4352, 0.25], ["O", "8g", 0.1995, 0.6965, 0.25]], "relaxed_in": "r²SCAN", "starting_structure": "a measured one from the Crystallography Open Database"}, "ground_state": {"method": "r²SCAN", "program": "dft", "energy_above_hull_meV_per_atom": 5, "magnetic_order": "none"}, "notes_on_the_results": {"notes": ["Without the coupling, neither edge is a threefold level that lies clear of the other bands, so no split-off energy is given."]}, "run_times": {"this_property": ["r²SCAN+SOC single point with band energies (24 atoms, 36 k-points, with a search for the band edges): 3.8 min on 16 vCPUs (AMD EPYC)."]}}